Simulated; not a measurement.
{"film": "amorphous Al₂O₃", "guest": "Bi", "method": "Plane-wave PAW DFT in our DFT code, at Γ, in fixed periodic cells with one added atom of the guest. Many starts were proposed by a learned potential, and r²SCAN found every structure here, with a cutoff of 330 eV, coarse grids and a held total spin. Energies are single points at those structures, with a free spin and the program's search for lower electronic states, in r²SCAN, r²SCAN+rVV10 and PBEsol at 570 eV, and in HSE06 and DD-PBE0 at 510 eV. (The cutoffs are smooth, and the program's warnings quote their upper ends, 10% higher.) Another method may prefer another site, spin or path than r²SCAN's. DD-PBE0 is PBE0 with 1/ε∞ of exact exchange, here 0.36. A full shell with a wide gap was tested for a magnetic state only in r²SCAN. There is no spin–orbit coupling, and no thermal or zero-point term. A cell's highest filled and lowest empty Kohn–Sham levels are given where they lie at the guest, shifted for its images, which can put them outside the gap.", "cells": "The film is modelled by 6 periodic cells, with no surface, which were chosen from 8 for a low energy and a wide gap. First the learned potential PET-MAD-S 1.6 quenched them from the melt at a median rate of about 60 K/ps, with springs to keep hot anions from pairing. r²SCAN, in an earlier build of our DFT code, then aged each by keeping whichever of over 100 local disturbances lowered it, and r²SCAN+rVV10 relaxed it to zero stress. This record uses 4 of them.", "check_against_measurements": "We found no measured energy of solution or charge level to check these against. Ten ions' bonds in silica, two silicate glasses and As₂Se₃ were a mean of 3.7% from those in X-ray absorption, and mostly too long, which missed our mark of 3%. The measured ions have compensating charges nearby, which these lack, and six are in a glass of another composition.", "known_errors": "Cells scatter by a median 0.14 eV, and in 10 trials another seed's first search moved the stablest energy by a mean of 0.15 eV (each about 6% of a typical one), and at worst by 0.65 eV. In cells four times as large, 9 energies at charge +1 moved by a mean of 0.02 eV (about 1%), 16 at +2 by 0.10 eV (2%), and 10 at higher charges by 0.25 eV (5%), and at worst by 0.53 eV. About a tenth of charged sites have a potential that is centred away from the guest, and can be further off. VASP's r²SCAN, at the same structures, differed from 21 energies of solution by a mean of 0.04 eV (1.5%). A search twice as hard found a site over 0.1 eV lower for 16 of 81 charges, and ended that much higher for 3. Real films have rarer and deeper sites, and other defects, than a few small cells do, and their density may differ.", "film_alone": {"atoms_in_a_cell": {"Al": 44, "O": 66}, "density_g_per_cm3": 3.18, "r²SCAN_permittivity_at_Γ_as_a_median_of_three_cells": {"static": 7.99, "optical": 2.79}, "gap_at_Γ_eV": {"r²SCAN": 4.46, "r²SCAN+rVV10": 4.38, "PBEsol": 3.7, "HSE06": 5.53, "DD-PBE0": 7.41}}, "definitions": "An energy of solution is that of moving one atom from its own crystal (rhombohedral Bi, relaxed in each semilocal method on a dense mesh), or from the vacuum, to the lowest site found in a cell. Any electrons go to or from the middle of that method's gap. A real contact sets another Fermi level, and each eV higher adds the charge × 1 eV, so a negative energy needn't mean that the metal dissolves. A charge is the whole cell's, and needn't be the guest's oxidation state. Its images are corrected by Kumagai and Oba's scheme. Charges from −1 to +4 were tried. A learned potential relaxed over 100 starts in a cell, in its voids and its bonds, and at each charge r²SCAN relaxed the lowest few and some others. In cell 1 r²SCAN also started from low sites found there for Pb, In and Na. In cell 2 r²SCAN also started from low sites found there for Sc, Nb and Ta. In cell 3 r²SCAN also started from low sites found there for Mo, Rh and Sn. In cell 4 r²SCAN also started from low sites found there for Y, Zr and La. The guest replaces no atom, so a slow reaction with the film could end lower. A charge has values only if r²SCAN leaves no loose electron, hole or spin in the film in at least half of the cells, though the film's own bonds may take up or give a pair of electrons. A level under 0 or over the gap lies in a band. Two of the film's atoms count as bonded up to 0.33 Å over their covalent radii's sum, unless both are Si, Ge, B or P and they share two or more N, O or C neighbours. A bond is listed as broken or made only if their distance also changes by over 0.5 Å, and a metal's contacts with metals, Si or Ge aren't listed.", "stablest_charge_at_mid-gap": {"r²SCAN": "+3", "r²SCAN+rVV10": "+3", "PBEsol": "+3", "HSE06": "+3", "DD-PBE0": "+3"}, "its_mean_energy_of_solution_eV": {"from_its_crystal": {"r²SCAN": 2.14, "r²SCAN+rVV10": 1.75, "PBEsol": 1.41}, "from_the_free_atom": {"r²SCAN": -0.14, "r²SCAN+rVV10": -0.8, "PBEsol": -1.49, "HSE06": -0.87, "DD-PBE0": -1.31}}, "references'_moments_μB": {"the_free_atom": 3.0}, "mean_charge_levels_over_the_valence_edge_eV": {"r²SCAN": {"+3/+1": 2.62, "+1/0": 2.94, "0/−1": 3.09}, "r²SCAN+rVV10": {"+3/+1": 2.62, "+1/0": 2.92, "0/−1": 3.08}, "PBEsol": {"+3/+1": 2.4, "+1/−1": 2.7}, "HSE06": {"+3/+1": 3.42, "+1/0": 3.85, "0/−1": 3.86}, "DD-PBE0": {"+3/+1": 4.47, "+1/0": 4.96, "0/−1": 4.96}}, "methods_agree_on": {"the_stablest_charge": true, "the_sign_from_its_crystal": true, "the_sign_from_the_free_atom": true}, "by_charge": {"−1": {"mean_from_its_crystal_eV": {"r²SCAN": 4.48, "r²SCAN+rVV10": 4.21, "PBEsol": 4.22}, "mean_from_the_free_atom_eV": {"r²SCAN": 2.2, "r²SCAN+rVV10": 1.67, "PBEsol": 1.32, "HSE06": 2.62, "DD-PBE0": 2.74}, "r²SCAN_lowest_sites": {"cell 1": {"from_its_crystal_eV": 4.91, "charge_correction_in_that_eV": 0.22, "film's_bonds_changed": {"broken": {"Al–O": 1}, "made": {"Al–O": 1}}, "neighbours_Å": "O 2.31, O 2.69, Al 2.79, Al 2.95", "guest's_Bader_charge_e": -0.58, "cell's_moment_μB": 0, "highest_filled_level": {"over_the_film's_valence_edge_eV": 3.0, "share_on_the_guest": 0.47}, "atoms_within_3.6_Å_of_the_guest_xyz": "O -1.82 1.30 -0.56; O 2.35 -1.29 -0.24; Al 2.27 -0.06 -1.62; O 2.17 0.01 1.92; Al 1.98 1.72 1.33; Al -2.72 0.82 1.01; Al 0.92 -0.55 3.03; O -0.20 -1.89 2.65; O -1.43 -2.95 0.01; Al -1.27 3.04 -0.11; O 2.28 2.37 -0.31; O 1.57 1.04 -2.81; Al -2.53 0.96 -2.11; Al -0.30 -3.14 1.39; O -3.37 -0.72 0.16; Al 1.82 -2.76 -1.06; O -2.01 2.56 1.48"}, "cell 2": {"from_its_crystal_eV": 4.52, "charge_correction_in_that_eV": 0.23, "film's_bonds_changed": {"broken": {"Al–O": 7}, "made": {"Al–O": 6}}, "neighbours_Å": "O 2.33, Al 2.56, O 2.59, Al 2.75", "guest's_Bader_charge_e": -0.54, "cell's_moment_μB": 0, "highest_filled_level": {"over_the_film's_valence_edge_eV": 3.02, "share_on_the_guest": 0.51}, "atoms_within_3.6_Å_of_the_guest_xyz": "O 1.86 -0.68 1.23; Al 1.93 1.40 -0.94; O -2.16 0.97 -1.04; Al -1.33 -0.30 2.38; O -1.09 -2.79 -0.72; O -0.78 -2.04 2.21; O -2.85 0.02 1.57; O -0.86 1.45 2.90; Al -3.02 1.50 0.50; O 2.60 -1.83 -1.22; Al 2.72 -2.09 0.56; Al -2.32 0.08 -2.59; Al -0.38 -3.38 0.79; O 2.43 0.60 -2.44; O 1.33 -3.28 0.26"}, "cell 3": {"from_its_crystal_eV": 4.58, "charge_correction_in_that_eV": 0.21, "film's_bonds_changed": {"made": {"Al–O": 1}}, "neighbours_Å": "O 2.41, O 2.62, Al 2.68, Al 2.70, Al 2.81, Al 3.27", "guest's_Bader_charge_e": -0.65, "cell's_moment_μB": 0, "highest_filled_level": {"over_the_film's_valence_edge_eV": 3.17, "share_on_the_guest": 0.48}, "lowest_empty_level": {"over_the_film's_valence_edge_eV": 4.96, "share_on_the_guest": 0.31}, "atoms_within_3.6_Å_of_the_guest_xyz": "O 1.92 1.14 -0.91; O -2.13 -1.49 -0.36; Al -1.12 -1.56 -1.87; Al -1.17 1.22 2.10; Al 1.14 -2.57 -0.05; O -1.42 2.64 0.89; Al 2.49 -0.12 -1.94; O 0.41 -2.59 -1.78; O -1.52 -0.42 2.77; O 2.13 -1.94 1.45; O -1.32 2.12 -2.10; Al -2.34 2.20 -0.63; O -0.37 -3.19 0.78; O 0.30 1.20 3.10; O 2.76 -1.60 -1.02; O 1.32 2.84 1.22; Al -0.13 0.95 -3.26; O -1.42 -0.36 -3.10; Al 2.37 2.57 -0.11; O 1.37 -0.15 -3.31"}, "cell 4": {"from_its_crystal_eV": 3.93, "charge_correction_in_that_eV": 0.29, "film's_bonds_changed": {"broken": {"Al–O": 1}, "made": {"Al–O": 1}}, "neighbours_Å": "O 2.25, Al 2.66, Al 2.67", "guest's_Bader_charge_e": -0.6, "cell's_moment_μB": 0, "highest_filled_level": {"over_the_film's_valence_edge_eV": 2.53, "share_on_the_guest": 0.46}, "atoms_within_3.6_Å_of_the_guest_xyz": "O -0.19 0.01 -2.24; Al 0.61 2.58 0.24; Al -2.60 -0.08 -0.60; O 1.06 1.93 1.94; O 0.23 -2.66 -1.34; O -1.53 1.00 2.59; O -1.72 -2.18 1.69; Al -0.38 1.67 -2.85; Al -0.05 -1.63 -2.98; O 0.49 2.91 -1.76; Al -1.87 -0.78 2.78; Al 1.47 -3.11 -0.17; O 2.85 -1.96 -0.21; O 3.20 0.46 -1.50"}}}, "0": {"mean_from_its_crystal_eV": {"r²SCAN": 3.63, "r²SCAN+rVV10": 3.33, "PBEsol": 3.41}, "mean_from_the_free_atom_eV": {"r²SCAN": 1.35, "r²SCAN+rVV10": 0.78, "PBEsol": 0.51, "HSE06": 1.53, "DD-PBE0": 1.48}, "r²SCAN_lowest_sites": {"cell 1": {"from_its_crystal_eV": 3.78, "film's_bonds_changed": "none", "neighbours_Å": "O 2.27, O 2.58", "guest's_Bader_charge_e": 0.09, "cell's_moment_μB": 1.0, "guest's_Hirshfeld_moment_μB": 0.6, "highest_filled_level": {"over_the_film's_valence_edge_eV": 2.73, "share_on_the_guest": 0.53}, "lowest_empty_level": {"over_the_film's_valence_edge_eV": 3.76, "share_on_the_guest": 0.52}, "atoms_within_3.6_Å_of_the_guest_xyz": "O -1.71 1.44 -0.37; O 2.36 -1.03 -0.12; Al -2.57 0.98 1.23; Al 2.58 0.03 -1.58; O 2.24 0.31 2.05; O -1.20 -2.81 0.18; O -0.03 -1.74 2.76; Al -2.38 1.11 -1.95; O -3.22 -0.61 0.43; O 1.69 1.11 -2.63; Al 1.05 -0.37 3.15; Al 2.00 -2.59 -0.92; Al -1.13 3.21 0.07; O 2.36 2.46 -0.03; Al -0.11 -3.09 1.60; O -1.06 1.27 -3.09; Al 2.27 2.09 1.71"}, "cell 2": {"from_its_crystal_eV": 3.98, "film's_bonds_changed": {"broken": {"Al–O": 3}, "made": {"Al–O": 1}}, "neighbours_Å": "O 2.18, O 2.49, Al 2.58, Al 2.74", "guest's_Bader_charge_e": 0.03, "cell's_moment_μB": 1.0, "guest's_Hirshfeld_moment_μB": 0.59, "highest_filled_level": {"over_the_film's_valence_edge_eV": 1.85, "share_on_the_guest": 0.52}, "lowest_empty_level": {"over_the_film's_valence_edge_eV": 3.22, "share_on_the_guest": 0.51}, "atoms_within_3.6_Å_of_the_guest_xyz": "O 1.88 -0.56 0.95; O -1.93 1.10 -1.11; Al 1.72 1.49 -1.22; Al -1.46 -0.09 2.32; O -0.99 -1.89 1.98; O -1.22 -2.53 -1.03; O 0.64 2.86 -1.23; O -2.87 0.28 1.38; O 1.21 -2.99 -0.10; Al -0.52 -3.15 0.52; Al 2.75 -1.92 0.22; O -0.99 1.70 2.74; Al -1.16 2.81 -1.63; Al 3.16 0.63 1.30; Al -3.00 1.77 0.32; O 2.68 -1.66 -1.61; Al -2.22 0.45 -2.77"}, "cell 3": {"from_its_crystal_eV": 3.55, "film's_bonds_changed": {"made": {"Al–O": 1}}, "neighbours_Å": "O 2.36, O 2.59, Al 2.71, Al 2.79, Al 2.89", "guest's_Bader_charge_e": 0.01, "cell's_moment_μB": 1.0, "guest's_Hirshfeld_moment_μB": 0.58, "highest_filled_level": {"over_the_film's_valence_edge_eV": 2.08, "share_on_the_guest": 0.5}, "lowest_empty_level": {"over_the_film's_valence_edge_eV": 3.4, "share_on_the_guest": 0.5}, "atoms_within_3.6_Å_of_the_guest_xyz": "O 1.86 1.11 -0.94; O -2.11 -1.44 -0.42; Al -1.23 1.23 2.08; Al -1.15 -1.63 -1.95; Al 1.15 -2.65 -0.17; O 2.05 -1.85 1.35; O -1.45 2.62 0.84; O -1.54 -0.44 2.69; O -1.25 2.08 -2.03; Al 2.47 -0.13 -2.00; O 0.39 -2.60 -1.86; O -0.38 -3.15 0.70; O 0.27 1.18 3.03; O 1.28 2.82 1.16; O 2.71 -1.61 -1.09; Al -2.40 2.25 -0.68; O -1.38 -0.33 -3.07; Al 2.34 2.56 -0.17; Al -0.12 0.95 -3.38"}, "cell 4": {"from_its_crystal_eV": 3.19, "film's_bonds_changed": {"broken": {"Al–O": 3}, "made": {"Al–O": 4}}, "neighbours_Å": "O 2.20, Al 2.71", "guest's_Bader_charge_e": 0.09, "cell's_moment_μB": 1.0, "guest's_Hirshfeld_moment_μB": 0.69, "highest_filled_level": {"over_the_film's_valence_edge_eV": 2.29, "share_on_the_guest": 0.63}, "lowest_empty_level": {"over_the_film's_valence_edge_eV": 3.84, "share_on_the_guest": 0.6}, "atoms_within_3.6_Å_of_the_guest_xyz": "O -0.09 -0.19 -2.19; Al -2.65 -0.28 -0.47; O 1.13 1.62 2.18; O 0.36 -2.86 -1.17; O -1.45 0.72 2.66; Al -0.28 1.40 -2.99; O -1.59 -2.42 1.70; O -1.79 2.02 -2.06; Al 0.04 -1.86 -2.86; Al -1.77 -1.05 2.82; O 3.24 0.25 -1.43"}}}, "+1": {"mean_from_its_crystal_eV": {"r²SCAN": 2.91, "r²SCAN+rVV10": 2.6, "PBEsol": 2.52}, "mean_from_the_free_atom_eV": {"r²SCAN": 0.63, "r²SCAN+rVV10": 0.06, "PBEsol": -0.38, "HSE06": 0.44, "DD-PBE0": 0.23}, "r²SCAN_lowest_sites": {"cell 1": {"from_its_crystal_eV": 3.0, "charge_correction_in_that_eV": 0.17, "film's_bonds_changed": {"broken": {"Al–O": 1}, "made": {"Al–O": 1}}, "neighbours_Å": "O 2.33, O 2.50, O 2.51, O 2.56, O 2.60", "guest's_Bader_charge_e": 0.71, "cell's_moment_μB": 0, "highest_filled_level": {"over_the_film's_valence_edge_eV": 2.19, "share_on_the_guest": 0.52}, "atoms_within_3.6_Å_of_the_guest_xyz": "O -1.61 1.69 0.09; O 2.34 0.21 -0.86; O 0.82 2.32 -0.49; O -1.94 -1.55 0.61; O 0.96 -2.17 -1.07; Al -0.83 2.58 -1.15; Al 1.97 -1.06 -1.97; Al -2.66 -1.11 -0.98; Al 3.11 -0.37 0.89; Al -2.27 1.69 1.65; Al 0.82 -1.72 2.70; O 2.14 -0.54 2.50; O 0.81 -2.93 1.40; Al -2.31 -0.77 2.30; O -1.01 1.73 -2.70; O -1.48 0.77 2.95; O -1.70 -1.93 -2.22; O 0.99 -0.36 -3.24; Al -0.97 -3.08 1.19; Al 2.70 2.03 -1.11; O -1.01 -1.98 2.81"}, "cell 2": {"from_its_crystal_eV": 2.97, "charge_correction_in_that_eV": 0.17, "film's_bonds_changed": {"broken": {"Al–O": 5}, "made": {"Al–O": 5}}, "neighbours_Å": "O 2.27, O 2.43, O 2.44, O 2.66, Al 2.71, Al 2.80", "guest's_Bader_charge_e": 0.68, "cell's_moment_μB": 0, "highest_filled_level": {"over_the_film's_valence_edge_eV": 1.42, "share_on_the_guest": 0.47}, "lowest_empty_level": {"over_the_film's_valence_edge_eV": 3.98, "share_on_the_guest": 0.4}, "atoms_within_3.6_Å_of_the_guest_xyz": "O -1.79 1.14 -0.80; O -0.72 -2.28 -0.40; O 2.28 0.03 0.85; O 1.03 2.42 -0.40; Al 2.33 1.31 -0.49; Al -0.98 -0.08 2.63; O -0.38 -1.80 2.47; O -2.49 0.31 1.82; Al -1.93 0.33 -2.41; Al -2.65 1.79 0.71; Al -0.76 -2.27 -2.30; Al -0.03 -3.15 1.07; O 1.66 -2.97 0.54; O -2.48 -1.56 -1.82; O -0.40 1.65 3.01; O -0.70 -0.71 -3.31; O 2.91 -1.68 -1.02; Al 3.00 -1.68 0.76"}, "cell 3": {"from_its_crystal_eV": 2.8, "charge_correction_in_that_eV": 0.19, "film's_bonds_changed": {"broken": {"Al–O": 4}, "made": {"Al–O": 3}}, "neighbours_Å": "O 2.20, O 2.23, O 2.61, Al 2.78, Al 2.85", "guest's_Bader_charge_e": 0.66, "cell's_moment_μB": 0, "highest_filled_level": {"over_the_film's_valence_edge_eV": 1.56, "share_on_the_guest": 0.42}, "atoms_within_3.6_Å_of_the_guest_xyz": "O -0.37 -0.09 -2.16; O -1.93 -1.12 -0.15; O 2.09 1.33 -0.81; Al 1.23 -2.49 0.13; Al -1.02 1.64 2.11; O -1.25 -0.08 2.63; O 2.30 -1.54 1.36; O -0.27 -3.01 0.83; Al -0.28 -1.79 -2.58; O -1.11 2.93 0.82; O 1.04 -2.54 -1.72; Al -1.99 -2.41 1.07; O -0.99 2.46 -2.03; Al 0.18 1.35 -3.11; Al -2.11 2.61 -0.64; O -3.23 1.41 -0.06; Al 2.90 0.38 -1.97"}, "cell 4": {"from_its_crystal_eV": 2.88, "charge_correction_in_that_eV": 0.07, "film's_bonds_changed": {"broken": {"Al–O": 3}, "made": {"Al–O": 4}}, "neighbours_Å": "O 2.16, O 2.41, Al 2.74", "guest's_Bader_charge_e": 0.69, "cell's_moment_μB": 0, "highest_filled_level": {"over_the_film's_valence_edge_eV": 0.92, "share_on_the_guest": 0.44}, "lowest_empty_level": {"over_the_film's_valence_edge_eV": 3.18, "share_on_the_guest": 0.55}, "atoms_within_3.6_Å_of_the_guest_xyz": "O 0.04 0.38 -2.13; O 0.40 -2.17 -0.97; Al -2.70 0.22 -0.41; O -1.41 -1.81 1.62; O -1.35 1.28 2.59; Al 0.12 -1.25 -2.95; O 1.21 2.13 2.08; Al -1.67 -0.48 2.80; Al 1.81 -2.91 -0.09; O 3.04 -1.62 -0.13; Al -0.19 1.97 -2.95; O -3.23 -1.48 -0.40; O -2.82 0.24 -2.19"}}}, "+2": {"mean_from_its_crystal_eV": {"r²SCAN": 2.67, "r²SCAN+rVV10": 2.31, "PBEsol": 2.18}, "mean_from_the_free_atom_eV": {"r²SCAN": 0.38, "r²SCAN+rVV10": -0.23, "PBEsol": -0.72, "HSE06": -0.03, "DD-PBE0": -0.36}, "r²SCAN_lowest_sites": {"cell 1": {"from_its_crystal_eV": 2.44, "charge_correction_in_that_eV": 0.59, "film's_bonds_changed": {"broken": {"Al–O": 8}, "made": {"Al–O": 6}}, "neighbours_Å": "O 2.21, O 2.34, O 2.49, O 2.60", "guest's_Bader_charge_e": 1.34, "cell's_moment_μB": 1.0, "guest's_Hirshfeld_moment_μB": 0.54, "highest_filled_level": {"over_the_film's_valence_edge_eV": 2.34, "share_on_the_guest": 0.47}, "lowest_empty_level": {"over_the_film's_valence_edge_eV": 3.71, "share_on_the_guest": 0.47}, "atoms_within_3.6_Å_of_the_guest_xyz": "O -0.94 -0.44 -1.96; O -1.70 1.51 -0.56; O 0.66 1.63 -1.77; O -1.86 0.04 1.81; O 2.05 -1.43 1.16; Al -1.07 1.42 -2.26; O 2.10 -0.59 -1.92; Al -2.39 -1.63 0.97; O 1.71 2.42 0.84; Al -2.88 1.12 0.66; O -0.87 -2.70 1.48; Al 0.95 -2.80 1.43; Al 1.27 2.99 -0.78; Al 3.10 -1.25 -0.47; O -2.13 -2.61 -0.57; Al -2.29 -1.57 -2.01; O -3.41 -0.57 -0.04; O 3.54 0.56 -0.22"}, "cell 2": {"charge_correction_in_that_eV": 0.69, "film's_bonds_changed": {"broken": {"Al–O": 11}, "made": {"Al–O": 9}}, "neighbours_Å": "O 2.12, O 2.24, O 2.54, O 2.62, O 2.65", "guest's_Bader_charge_e": 1.39, "cell's_moment_μB": 1.0, "guest's_Hirshfeld_moment_μB": 0.55, "highest_filled_level": {"over_the_film's_valence_edge_eV": 1.78, "share_on_the_guest": 0.48}, "lowest_empty_level": {"over_the_film's_valence_edge_eV": 3.17, "share_on_the_guest": 0.47}, "atoms_within_3.6_Å_of_the_guest_xyz": "O 0.02 -1.15 1.79; O 1.30 -1.43 -1.12; O 0.26 2.49 -0.46; O -2.21 0.74 -1.18; O 0.37 0.63 -2.55; O -2.54 -0.56 1.53; O -0.80 -3.05 0.14; Al 1.62 -0.60 -2.65; Al -1.44 0.51 -2.83; Al 0.70 -3.04 -0.80; Al 1.94 2.58 0.09; Al -3.31 -0.32 -0.20; Al -1.39 -0.98 2.88; O 1.68 2.27 1.87; Al 0.44 2.52 -2.25; Al 0.84 1.23 3.08; O 3.21 1.25 -0.17; Al 1.39 -1.73 2.68; O -0.86 0.72 3.39"}, "cell 3": {"from_its_crystal_eV": 3.1, "charge_correction_in_that_eV": 0.81, "film's_bonds_changed": {"broken": {"Al–O": 4}, "made": {"Al–O": 2}}, "neighbours_Å": "O 2.14, O 2.19, O 2.57, Al 3.01, Al 3.04", "guest's_Bader_charge_e": 1.33, "cell's_moment_μB": 1.0, "guest's_Hirshfeld_moment_μB": 0.55, "highest_filled_level": {"over_the_film's_valence_edge_eV": 0.86, "share_on_the_guest": 0.47}, "lowest_empty_level": {"over_the_film's_valence_edge_eV": 2.29, "share_on_the_guest": 0.48}, "atoms_within_3.6_Å_of_the_guest_xyz": "O -0.28 -0.17 -2.11; O -1.85 -1.17 -0.12; O 2.13 1.23 -0.75; O -1.22 -0.07 2.61; O -0.94 2.71 0.81; Al -1.03 1.67 2.28; Al 1.34 -2.73 0.21; O 2.30 -1.60 1.31; Al -0.23 -1.87 -2.52; O -0.21 -3.06 0.86; O 1.10 -2.55 -1.60; O -0.93 2.38 -2.01; Al -1.94 -2.46 1.11; Al -2.05 2.55 -0.62; Al 0.23 1.29 -3.09; O -3.15 1.33 -0.06; Al 2.96 0.32 -1.94; Al -3.54 -0.35 0.17"}, "cell 4": {"from_its_crystal_eV": 2.22, "charge_correction_in_that_eV": 0.62, "film's_bonds_changed": {"broken": {"Al–O": 16}, "made": {"Al–O": 19}}, "neighbours_Å": "O 2.27, O 2.36, O 2.52, O 2.56, O 2.71", "guest's_Bader_charge_e": 1.44, "cell's_moment_μB": 1.0, "guest's_Hirshfeld_moment_μB": 0.54, "highest_filled_level": {"over_the_film's_valence_edge_eV": 2.03, "share_on_the_guest": 0.46}, "lowest_empty_level": {"over_the_film's_valence_edge_eV": 3.46, "share_on_the_guest": 0.46}, "atoms_within_3.6_Å_of_the_guest_xyz": "O -2.00 -1.04 -0.20; O -1.25 0.95 -1.76; O 2.45 -0.15 -0.58; O 0.41 -2.22 1.21; O -0.14 0.51 2.65; O 0.78 2.62 0.77; Al -2.70 0.23 -1.21; Al 2.01 -1.33 -1.82; Al -0.12 2.19 2.19; O 1.03 -2.78 -1.44; O 2.32 -0.49 2.47; O 0.92 -1.22 -3.25"}}}, "+3": {"mean_from_its_crystal_eV": {"r²SCAN": 2.14, "r²SCAN+rVV10": 1.75, "PBEsol": 1.41}, "mean_from_the_free_atom_eV": {"r²SCAN": -0.14, "r²SCAN+rVV10": -0.8, "PBEsol": -1.49, "HSE06": -0.87, "DD-PBE0": -1.31}, "r²SCAN_lowest_sites": {"cell 1": {"from_its_crystal_eV": 1.95, "charge_correction_in_that_eV": 1.5, "film's_bonds_changed": {"broken": {"Al–O": 8}, "made": {"Al–O": 7}}, "neighbours_Å": "O 2.12, O 2.18, O 2.25, O 2.67", "guest's_Bader_charge_e": 1.94, "cell's_moment_μB": 0, "highest_filled_level": {"over_the_film's_valence_edge_eV": -1.26, "share_on_the_guest": 0.0}, "lowest_empty_level": {"over_the_film's_valence_edge_eV": 3.18, "share_on_the_guest": 0.46}, "atoms_within_3.6_Å_of_the_guest_xyz": "O -1.02 -0.63 -1.75; O 0.60 1.44 -1.52; O -1.73 1.37 -0.44; O -1.91 -0.16 1.86; Al -1.15 1.29 -2.17; O 2.00 -0.77 -1.81; O 1.59 2.13 0.94; O 1.98 -1.60 1.23; Al -2.95 0.95 0.77; O -0.87 -2.76 1.52; Al -2.51 -1.82 1.08; Al 1.30 2.96 -0.64; Al 3.05 -1.47 -0.37; O 3.46 0.37 -0.15; Al 0.93 -3.00 1.52; Al -2.39 -1.76 -1.90; Al 2.43 0.95 -2.37; O -3.47 -0.73 0.02; O -2.20 -2.78 -0.46"}, "cell 2": {"from_its_crystal_eV": 2.56, "charge_correction_in_that_eV": 1.49, "film's_bonds_changed": {"broken": {"Al–O": 10}, "made": {"Al–O": 8}}, "neighbours_Å": "O 2.16, O 2.19, O 2.21, O 2.34, O 2.58", "guest's_Bader_charge_e": 1.95, "cell's_moment_μB": 0, "atoms_within_3.6_Å_of_the_guest_xyz": "O 1.22 -1.57 0.85; O -0.44 0.12 2.15; O 2.01 0.89 0.12; O -0.61 -1.67 -1.52; O 1.40 -0.09 -2.17; O -1.62 0.64 -2.14; Al 0.09 1.02 -2.69; Al 0.84 -1.01 2.62; O 0.44 2.44 -1.60; Al -2.22 0.34 2.20; Al 1.93 2.52 -0.58; O -2.69 -1.19 1.46; Al 3.01 0.32 -1.41; Al 0.73 -1.73 -2.83; Al 0.51 -3.24 1.04; O 2.47 -0.26 2.46; Al -1.99 -1.08 -2.72; Al 3.23 -1.08 0.99; O -1.91 2.19 2.10"}, "cell 3": {"from_its_crystal_eV": 2.24, "charge_correction_in_that_eV": 1.21, "film's_bonds_changed": {"broken": {"Al–O": 14}, "made": {"Al–O": 18}}, "neighbours_Å": "O 2.12, O 2.23, O 2.25, O 2.31, O 2.61", "guest's_Bader_charge_e": 1.96, "cell's_moment_μB": 0, "highest_filled_level": {"over_the_film's_valence_edge_eV": -1.12, "share_on_the_guest": 0.17}, "atoms_within_3.6_Å_of_the_guest_xyz": "O 0.17 1.82 -1.07; O 1.43 -0.77 -1.53; O -1.23 -0.90 -1.65; O 1.84 -0.15 1.38; O -0.89 1.55 1.91; O 0.71 -2.59 0.54; Al -2.62 -1.05 -0.59; O -0.38 -1.30 2.55; O -2.86 0.46 0.17; Al 0.11 -1.00 -2.89; Al 1.58 -1.81 2.04; Al 1.24 -2.83 -1.13; Al -0.60 0.30 3.24; Al 1.75 2.63 -1.08; Al -2.63 1.74 1.29; Al 0.29 2.95 1.69; O 1.75 2.90 0.70; Al 3.38 0.38 0.75; O 3.15 1.25 -0.85; O -2.51 -2.37 0.54; O -0.05 0.78 -3.43; Al -1.62 -2.47 2.04"}, "cell 4": {"from_its_crystal_eV": 1.8, "charge_correction_in_that_eV": 1.55, "film's_bonds_changed": {"broken": {"Al–O": 16}, "made": {"Al–O": 20}}, "neighbours_Å": "O 2.31, O 2.31, O 2.36, O 2.41, O 2.50, O 2.61", "guest's_Bader_charge_e": 2.05, "cell's_moment_μB": 0, "highest_filled_level": {"over_the_film's_valence_edge_eV": -1.63, "share_on_the_guest": 0.09}, "lowest_empty_level": {"over_the_film's_valence_edge_eV": 3.14, "share_on_the_guest": 0.43}, "atoms_within_3.6_Å_of_the_guest_xyz": "O -2.04 -1.01 -0.36; O -0.31 0.50 2.23; O 2.17 -0.18 -0.91; O 0.27 -2.20 0.94; O -1.25 0.93 -1.95; O 0.62 2.48 0.54; Al -0.31 2.26 2.02; O 2.14 -0.48 2.13; Al -2.71 0.21 -1.44; Al 1.92 -1.40 -2.18; O 0.80 -2.69 -1.67; Al 1.98 -2.21 1.81; Al 0.72 -0.36 3.43"}}}}, "charges_with_no_value": {"+4": "In r²SCAN a hole lies in the film, or in a new bond between its anions, in most or all of the cells."}, "doubts": ["Some of these results are doubtful; see the notes after them."], "notes_on_the_results": {"doubts": ["At charge +3, the cells' sites rank quite differently in PBEsol than in r²SCAN, so the mean there is probably too high, and its levels unsure."]}, "run_times": ["the guest's starting places, by geometry alone, 4 runs: 5 to 7 s each on 4 vCPUs (AMD EPYC).", "relaxations with a learned potential, and not DFT, 48 runs (111 atoms): 3 to 25 s each on one shared H100.", "relaxations at each charge, in r²SCAN at the searches' cutoff, in our DFT code, 4 runs (111 atoms): 1,367 to 2,445 s each on 8 vCPUs (AMD EPYC).", "relaxations at each charge, in r²SCAN at the searches' cutoff, in our DFT code, 22 runs (111 atoms): 126 to 2,162 s each on 4 vCPUs (AMD EPYC 9755, Intel Xeon).", "relaxations of the film with the guest taken out, in r²SCAN at the searches' cutoff, in our DFT code, 11 runs (110 atoms): 75 to 639 s each on 4 vCPUs (AMD EPYC 9755).", "single points in r²SCAN, with the search for lower states, in our DFT code, 11 runs (110 atoms): 54 to 203 s each on 8 vCPUs (AMD EPYC 9755).", "single points in r²SCAN, then r²SCAN+rVV10, then PBEsol, with the search for lower states, in our DFT code, 24 runs (110 to 111 atoms): 32 to 456 s each on 8 vCPUs (AMD EPYC, AMD EPYC 9755, Intel Xeon).", "single points in HSE06, then DD-PBE0, with the search for lower states, in our DFT code, 4 runs (110 atoms): 12 to 19 s each on one H200.", "single points in HSE06, then DD-PBE0, with the search for lower states, in our DFT code, 18 runs (111 atoms): 13 to 28 s each on one H100.", "single points in HSE06, then DD-PBE0, with the search for lower states, in our DFT code, 2 runs (111 atoms): 396 to 407 s each on 16 vCPUs (AMD EPYC).", "the free atom in r²SCAN, in our DFT code (1 atoms): 50 s on 8 vCPUs (AMD EPYC).", "the free atom in r²SCAN+rVV10, in our DFT code (1 atoms): 84 s on 8 vCPUs (AMD EPYC).", "the free atom in PBEsol, in our DFT code (1 atoms): 26 s on 8 vCPUs (AMD EPYC).", "the free atom in HSE06, in our DFT code (1 atoms): 40 s on 8 vCPUs (AMD EPYC).", "the free atom in DD-PBE0, in our DFT code (1 atoms): 37 s on 8 vCPUs (AMD EPYC).", "the guest's own crystal, relaxed in r²SCAN, in our DFT code (2 atoms): 26 s on 8 vCPUs (AMD EPYC).", "the guest's own crystal, relaxed in r²SCAN+rVV10, in our DFT code (2 atoms): 35 s on 8 vCPUs (AMD EPYC).", "the guest's own crystal, relaxed in PBEsol, in our DFT code (2 atoms): 16 s on 8 vCPUs (AMD EPYC)."]}